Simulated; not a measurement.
{"formula": "CrMnAl4", "space_group": "P4/mmm", "property": "orbital make-up of the electronic states", "method": {"name": "r²SCAN, with Löwdin's projections of the states", "program": "our DFT code", "known_error": "In our tests on 61 crystals, our DFT code and VASP agreed within 0.05 eV on a centre and 1 point on a share nine times in ten, but another choice of orbitals often changes a share by 10 to 60% of itself, and typically moves a centre by 0.1 eV, or by 0.3 for an early metal's d and 0.7 for a metal's p."}, "notes": ["Our DFT code projects the states on free atoms' orbitals, made orthogonal by Löwdin's method, and our own script averages over energy, so counts and shares are approximate.", "A shell's centre is the mean energy of the middle 80% of its filled states, over all its element's atoms, and its marks are the means around their 10% and 90% points. Its count includes its share of the bonds, so a formally empty shell has one too.", "Energies are from the Fermi level, and states are counted down to −12 eV, or −17 for Cr 3d and Al 3p. A shell may have gaps between its marks, so its centre is a mean and needn't be a level. Weight in a distant band can pull a mark far out, and the centre too.", "Densities of states are of both spins, and are converged to about 5%, except beside narrow peaks and in dips. Those at the Fermi level are averaged over about 0.1 eV, so beside a steep edge they take in its tail.", "The rest of the states lies in shells that aren't named, such as most elements' outer s, or in no orbital, as between the atoms. Most metals' empty p shells aren't projected on, so their neighbours' counts and shares take in part of that weight.", "The remaining notes are on the crystal's structure and ground state.", "r²SCAN puts the magnetic metals Cr, Fe and Co too low in energy beside many of their compounds, so one that has been made can seem unstable, most of all where that element is among its competing phases.", "r²SCAN can give a metal moments that are too large, or that the real one lacks, and can choose the wrong order."], "values": {"filled_shells": {"Cr 3d": {"electrons_per_atom": 5.3, "centre_eV": -1.98, "lower_mark_eV": -4.4, "upper_mark_eV": -0.8}, "Mn 3d": {"electrons_per_atom": 5.9, "centre_eV": -2.5, "lower_mark_eV": -4.4, "upper_mark_eV": -0.8}, "Al 3p": {"electrons_per_atom": 2.2, "centre_eV": -4.08, "lower_mark_eV": -8.3, "upper_mark_eV": -0.9}}, "states_at_the_fermi_level_per_eV_per_atom": 0.31, "mean_states_per_eV_per_atom_in_ranges_from_the_fermi_level": {"−1.5 to 0 eV": 0.6, "−0.3 to 0 eV": 0.31, "0 to 0.3 eV": 0.31, "0 to 1.5 eV": 0.48}, "shares_at_the_fermi_level_percent": {"Mn 3d": 31, "Al 3p": 29, "Cr 3d": 22, "the rest": 19}, "states_at_the_fermi_level_per_eV_per_atom_of_its_element": {"Cr 3d": 0.4, "Mn 3d": 0.57, "Al 3p": 0.13}}, "structure": {"cell": {"a": 3.066, "c": 8.983}, "sites": [["Cr", "1a", 0, 0, 0], ["Mn", "1d", 0.5, 0.5, 0.5], ["Al", "2g", 0, 0, 0.3403], ["Al", "2h", 0.5, 0.5, 0.1586]], "relaxed_in": "r²SCAN", "starting_structure": "a calculated one from the Open Quantum Materials Database"}, "ground_state": {"method": "r²SCAN", "program": "our DFT code", "energy_above_hull_meV_per_atom": 65, "magnetic_order": "ferrimagnetic"}, "notes_on_the_results": {"notes": ["Within 1.5 eV of the Fermi level the density of states, per eV and atom and averaged over about 0.1 eV, is highest (0.91) at the lower end of that range. Within 1.5 eV of the Fermi level it is lowest (0.30) at +0.05 eV."]}, "run_times": {"this_property": ["Our DFT code, r²SCAN single point with density of states (6 atoms, 576 k-points, 3,528-point k-mesh for the density of states, spin-polarised): 30 s on 16 vCPUs (Intel Xeon)."]}}